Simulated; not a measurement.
{"formula": "Sr4Bi2O", "space_group": "I4mm", "property": "Seebeck coefficient against doping and temperature", "of": {"carriers": "electrons"}, "method": {"name": "Boltzmann equation at a constant relaxation time, on r²SCAN's bands with spin–orbit coupling and without rVV10", "program": "The DFT code and BoltzTraP2 26.3.1", "known_error": "In our tests on 18 doped crystals with gaps under 1 eV in r²SCAN, it missed 76 measured coefficients by 24 μV/K in the median, and nine in ten by under 100. Our checks add no k-points between the lines that a note describes, so a value can occasionally be off by several times what they show, above all where many bands cross near an edge, as in a supercell."}, "notes": ["Each mass is that of one parabolic band with as many electrons and the same conductivity or Seebeck coefficient. Those are of the electrons alone, and count the undoped crystal's own among them.", "The values without an axis are for grains of all orientations side by side.", "While one sign of carrier conducts, the coefficient depends on how the relaxation time changes with energy, and not on its length. The second set of values has scattering in proportion to the density of states, which in doped crystals missed measurements by more, nearly always falling short, and sometimes had the wrong sign.", "Doping only moves the Fermi level in the static crystal's bands, which is crude at 10²¹ per cm³. Phonon drag and polarons are left out, and whether the crystal can be so doped or so heated isn't calculated.", "The remaining notes are on the crystal's structure and ground state.", "Without spin–orbit coupling, the gap in r²SCAN+rVV10 of a compound of Pb, Bi or Po can be far wider than the real one, as it is in PbTe and Bi₂Te₃.", "With spin–orbit coupling a gap in r²SCAN+rVV10 is usually too narrow, so it needn't be nearer the real one than the gap without."], "caution": "Some of these results are doubtful; see the notes after them.", "values": {"net_doping_per_cm3": [1e+18, 1e+19, 1e+20, 1e+21], "seebeck_coefficient_microvolt_per_K": {"300 K": [-333, -154, -53, null], "600 K": [-436, -246, -106, null], "900 K": [-437, -316, -158, null]}, "seebeck_coefficient_with_scattering_by_density_of_states_microvolt_per_K": {"300 K": [-278, -103, -16, null], "600 K": [-367, -178, -39, null], "900 K": [-388, -231, -68, null]}, "seebeck_coefficient_by_axis_microvolt_per_K": {"a": {"300 K": [-332, -153, -52, null], "600 K": [-434, -245, -106, null], "900 K": [-437, -315, -158, null]}, "c": {"300 K": [-345, -166, -58, null], "600 K": [-451, -260, -108, null], "900 K": [-437, -325, -158, null]}}, "conductivity_over_relaxation_time_1e18_per_ohm_m_s": {"300 K": [0.11, 1.0, 7.7, null], "600 K": [0.094, 0.91, 7.3, null], "900 K": [0.092, 0.79, 6.8, null]}, "conductivity_over_relaxation_time_by_axis_1e18_per_ohm_m_s": {"a": {"300 K": [0.15, 1.4, 10, null], "600 K": [0.13, 1.2, 9.7, null], "900 K": [0.12, 1.1, 9.0, null]}, "c": {"300 K": [0.031, 0.3, 2.8, null], "600 K": [0.029, 0.29, 2.6, null], "900 K": [0.03, 0.26, 2.4, null]}}, "undoped_seebeck_coefficient_microvolt_per_K": {"600 K": -69, "900 K": -49}, "undoped_seebeck_coefficient_with_scattering_by_density_of_states_microvolt_per_K": {"600 K": -285, "900 K": -208}, "undoped_seebeck_coefficient_by_axis_microvolt_per_K": {"a": {"600 K": -71, "900 K": -55}, "c": {"600 K": -51, "900 K": -4}}, "undoped_conductivity_over_relaxation_time_1e18_per_ohm_m_s": {"600 K": 0.0019, "900 K": 0.041}, "undoped_conductivity_over_relaxation_time_by_axis_1e18_per_ohm_m_s": {"a": {"600 K": 0.0025, "900 K": 0.055}, "c": {"600 K": 0.00059, "900 K": 0.014}}, "undoped_carriers_of_each_sign_per_cm3": {"600 K": 1.1e+16, "900 K": 2.8e+17}, "fermi_level_above_the_conduction_band_bottom_eV": {"300 K": [-0.03, 0.04, 0.21, null], "600 K": [-0.13, 0.0, 0.19, null], "900 K": [-0.25, -0.07, 0.16, null]}, "conductivity_mass_in_electron_masses": {"300 K": [0.25, 0.27, 0.37, null], "600 K": [0.3, 0.31, 0.38, null], "900 K": [0.35, 0.36, 0.42, null]}, "seebeck_mass_in_electron_masses": {"300 K": [0.29, 0.29, 0.38, null], "600 K": [0.32, 0.33, 0.42, null], "900 K": [0.38, 0.39, 0.47, null]}, "highest_power_factor_over_relaxation_time_1e10_W_per_m_K2_s": {"300 K": 3.6, "600 K": 14, "900 K": 27}, "doping_at_that_power_factor_per_cm3": {"300 K": 7e+20, "600 K": 8e+20, "900 K": 9e+20}, "seebeck_coefficient_at_that_power_factor_microvolt_per_K": {"300 K": -32, "600 K": -62, "900 K": -85}, "with_a_coefficient_of_at_least_100_microvolt_per_K": {"highest_power_factor_over_relaxation_time_1e10_W_per_m_K2_s": {"300 K": 2.5, "600 K": 8.4, "900 K": 24}, "doping_at_that_power_factor_per_cm3": {"300 K": 1e+19, "600 K": 1e+20, "900 K": 5e+20}, "seebeck_coefficient_at_that_power_factor_microvolt_per_K": {"300 K": -134, "600 K": -100, "900 K": -100}}, "gap_of_these_bands_eV": 0.76}, "structure": {"cell": {"a": 4.995, "c": 17.521}, "sites": [["Sr", "2a", 0, 0, 0], ["Sr", "2a", 0, 0, 0.3353], ["Sr", "4b", 0, 0.5, 0.1631], ["Bi", "2a", 0, 0, 0.5253], ["Bi", "2a", 0, 0, 0.8028], ["O", "2a", 0, 0, 0.1549]], "relaxed_in": "r²SCAN+rVV10", "starting_structure": "a calculated one from the Materials Project"}, "ground_state": {"method": "r²SCAN+rVV10", "program": "dft", "energy_above_hull_meV_per_atom": 0, "magnetic_order": "none"}, "notes_on_the_results": {"notes": ["The undoped crystal's own electrons and holes change the coefficient by 10 μV/K or more up to 10¹⁸ per cm³ at 900 K, and the second set's often at heavier doping and lower temperature too. Those values hang on the gap, and on giving electrons and holes the same relaxation time. r²SCAN usually makes a gap too narrow. HSE06 gives these bands a gap of 0.88 eV.", "The bands have a gap of 0.76 eV, against a gap of 1.26 eV without spin–orbit coupling.", "Within 0.3 eV of their bottom, the conduction bands have minima at the zone-boundary point k = (0, 0, 1) (one valley). Here k is in the reciprocal axes of the conventional cell. Valleys with a barrier of under 15 meV between them count as one. Where two bands cross, the interpolation can make the crossing look like a valley.", "The sums count the calculated bands' states within 1.2 eV of the band edges, with BoltzTraP2's limit on the Fermi function's argument (fd._FD_XMAX) set to 60. For the second set, our script finds the mean squared velocity at each energy in bins of 0.005 meV, on up to eight randomly shifted k-meshes.", "BoltzTraP2 interpolated the bands from 199 k-points that symmetry leaves distinct, and misses further points near the edges by about 1 meV. The crystal's lattice planes lie up to 8.8 Å apart, so each k-point near a band edge was put on a line of 12 across the zone, at right angles to those planes. As a check, the sums were repeated with lines of half as many, and with a Fourier series that is smoother from one line to the next, each time with other random shifts. That changes the given tables of Seebeck coefficients and conductivities by 2% or less, with a coefficient's size taken as at least 86 μV/K and at most 500.", "The undoped values hang on the gap, and the coefficient above all on the assumption that electrons and holes have the same relaxation time. At 600 K they hold only for a perfect crystal, since a real one's defects can outnumber so few carriers. At 300 K so few carriers cross the gap that they aren't given.", "A null Seebeck coefficient at one doping is where the Fermi level would lie over 0.5 eV beyond the gap, which wasn't calculated.", "The highest power factor is sought among the dopings of 10¹⁷ to 10²¹ per cm³ that give the coefficient the carriers' own sign, and leave the Fermi level within 0.5 eV of the gap. At 300, 600 and 900 K it is still rising at one of those limits. At 300, 600 and 900 K its coefficient is under 100 μV/K in size, so the carriers' own conduction of heat would leave a poor thermoelectric."]}, "run_times": {"this_property": ["r²SCAN single point, 2 runs (7 atoms): 8 s (75 k-points) and 10 s (243 k-points) on 4 vCPUs.", "r²SCAN single point with band energies, 4 runs (7 atoms, 75 k-points): from 7 s (bands at 4 k-points) to 18 s (bands at 50 k-points) on 4 vCPUs, summing to 46 s.", "r²SCAN+SOC single point with band energies, 3 runs (7 atoms, 75 k-points): from 13 s (bands at 30 k-points) to 15 s (bands at 47 k-points) on 16 vCPUs (AMD EPYC), summing to 41 s.", "r²SCAN+SOC single point with band energies (7 atoms, 75 k-points, bands at 6 k-points): 20 s on 4 vCPUs (AMD EPYC).", "r²SCAN+SOC single point with band energies (7 atoms, 75 k-points, bands at 112 k-points): 6.7 min on 4 vCPUs (Intel Xeon).", "BoltzTraP2, band interpolation and Boltzmann transport, 3 runs (7 atoms, 16 bands): from 16 s to 26 s (both of those: 199 irreducible k-points) on 4 vCPUs (AMD EPYC), summing to 67 s.", "BoltzTraP2, band interpolation and search for valleys (7 atoms, 16 bands, 93 irreducible k-points): 10 s on 4 vCPUs (AMD EPYC).", "Together these used 48 vCPU-minutes."]}}